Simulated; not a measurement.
{"formula": "MnB", "space_group": "Cmcm", "property": "pair of antisites", "of": {"defect": "B and Mn on each other's sites", "ends_as": "another defect, in which an exchanged atom lies far from the site that it was given", "charge": 0}, "method": {"name": "r²SCAN supercell, relaxed in a fixed cell", "program": "dft", "known_error": "It wasn't checked against measurement; in seven tests a larger cell changed it by up to 0.34 eV, and may change it by more where the two atoms aren't neighbours or leave their sites."}, "notes": ["Those differ slightly, which adds to the error of any difference between the runs, and can by itself fail a check.", "Two nearby atoms of unlike elements, from among B and Mn, were exchanged in a ferromagnetic supercell of 96 atoms that repeats every 9.7 Å, and all atoms were relaxed in the fixed cell.", "The remaining notes are on the crystal's structure and ground state.", "r²SCAN can give a metal moments that are too large, or that the real one lacks, and can choose the wrong order."], "values": {"energy_to_exchange_two_nearby_atoms_eV": 6.16}, "structure": {"cell": {"a": 2.972, "b": 7.625, "c": 2.945}, "sites": [["Mn", "4c", 0, 0.1441, 0.25], ["B", "4c", 0, 0.4316, 0.25]], "relaxed_in": "r²SCAN", "starting_structure": "a calculated one from the Materials Cloud three-dimensional crystals database, as copied in the data set Massive Atomic Diversity"}, "ground_state": {"method": "r²SCAN", "program": "dft", "energy_above_hull_meV_per_atom": 11, "magnetic_order": "ferromagnetic"}, "notes_on_the_results": {"notes": ["The cheapest pair is B–Mn (2.19 Å), whose exchange takes 6.16 eV.", "The exchanged Mn ends 1.0 Å from the site that it was given, so the energy is that of what the swap turns into, and not of a plain pair of antisites. The distances that shorten by 0.4 Å or more, to under 3.6 Å, are 2 B–Mn from 2.65 to 2.07 Å, 2 B–B from 2.20 to 1.76 Å, 4 Mn–Mn from 3.68 to 3.17 Å, 4 B–Mn from 3.47 to 2.65 Å, 2 B–Mn from 4.09 to 3.22 Å and 2 B–Mn from 4.09 to 3.39 Å. Besides, 1 B and 1 Mn move by 0.8 to 1.0 Å.", "The exchanged atoms' moments: Mn +2.2 μB, against +2.2 on its own site. Each is counted in a sphere whose size follows the atom's shortest bond, so part of a change can come from that. It changes the crystal's net moment by +0.09 μB.", "A learned potential (PET-OMat) gave DFT its first guess. It also pushed the atoms around this pair to look for other minima, and the lowest that it reached in that way went back in DFT. The calculation didn't finish for B–Mn (2.17 Å), which might be lower.", "The remaining notes are on the crystal's structure and ground state.", "The crystal lies 11 meV per atom above another structure of this formula, a measured one (COD 4003013) in space group Pnma."]}, "run_times": {"this_property": ["The learned potential PET-OMat, relaxations of a supercell with an antisite pair (96 atoms, 2 defect positions): 63 s on 16 vCPUs (AMD EPYC).", "r²SCAN relaxation in a fixed cell, 3 runs (96 atoms, 3×3×3 k-mesh, spin-polarised): from 2.4 min (5 steps) to 11 min (12 steps) on 16 vCPUs (AMD EPYC), summing to 16 min.", "r²SCAN single point, with its SCF unconverged (96 atoms, 3×3×3 k-mesh, spin-polarised): 38 min on 16 vCPUs (AMD EPYC).", "r²SCAN single point (96 atoms, 3×3×3 k-mesh, spin-polarised): 38 min on 32 vCPUs (Intel Xeon).", "r²SCAN single point, 3 runs (spin-polarised): from 39 s (4 atoms, 4,608 k-points) to 6.8 min (96 atoms, 192 k-points) on 16 vCPUs (AMD EPYC), summing to 9.2 min.", "r²SCAN single point (4 atoms, 648 k-points, spin-polarised): 8 s on 4 vCPUs (AMD EPYC).", "r²SCAN relaxation in a fixed cell, with its SCF unconverged, 2 runs (96 atoms, 3×3×3 k-mesh, spin-polarised, 4 steps): 1.9 to 3.1 h each on 16 vCPUs (AMD EPYC).", "r²SCAN relaxation in a fixed cell, out of memory (96 atoms, 3×3×3 k-mesh, spin-polarised): 4 s on 32 vCPUs (AMD EPYC).", "Together these used 117 vCPU-hours.", "Its runs, timed or not, include those on the perfect crystal."]}}